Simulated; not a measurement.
{"formula": "KHgCoCl5", "space_group": "C2/c", "property": "magnetic ordering temperature, exchange couplings and magnons", "method": {"name": "r²SCAN+U+rVV10 (U = 2.3 eV on Co) fit to collinear orders' energies, with a classical Monte Carlo", "program": "The DFT code and UppASD 6.0.2", "known_error": "On oxides and fluorides with a U it was mostly too low, and came within a quarter of the measured ordering temperature for 7 of 9 in our first test but only 1 of 11 in a second, where it gave 0.1 to 2 times the measured one, and it was far too high for a ferromagnetic iodide."}, "notes": ["The couplings are from the energies of collinear orders, with the relaxed crystal held. 16 runs were made, in cells of up to 32 atoms. The k-meshes have 12 to 24 points.", "The Curie–Weiss temperature is much rougher than an ordering temperature, and can have the wrong sign where couplings compete.", "With the same couplings, quantum spins S would have mean-field and Curie–Weiss temperatures (S + 1)/S times as large as these classical ones.", "With a U the couplings and magnons may still be too strong. Classical spins order too low, which can hide that in the temperature.", "The values leave out spin–orbit coupling.", "The remaining notes are on the crystal's structure and ground state.", "In our tests on five chlorides and bromides, the gap in r²SCAN with a U was up to 1.5 eV too narrow.", "r²SCAN+U+rVV10 can choose the wrong magnetic order, or give one to a crystal that really has none."], "caution": "Some of these results are doubtful; see the notes after them.", "structure": {"cell": {"a": 8.693, "b": 11.793, "c": 8.97, "beta": 111.66}, "sites": [["K", "4e", 0, 0.3564, 0.25], ["Hg", "4a", 0, 0, 0], ["Co", "4e", 0, 0.6832, 0.25], ["Cl", "4e", 0, 0.0917, 0.25], ["Cl", "8f", 0.1291, 0.2091, 0.622], ["Cl", "8f", 0.1746, 0.4276, 0.9502]], "relaxed_in": "r²SCAN+U+rVV10 (U = 2.3 eV on Co)", "starting_structure": "a calculated one from the Alexandria database"}, "values": {"neel_temperature_K": null}, "ground_state": {"method": "r²SCAN+U+rVV10", "program": "dft", "energy_above_hull_meV_per_atom": 41, "magnetic_order": "antiferromagnetic"}, "notes_on_the_results": {"notes": ["The fit is too poor for any of the figures below to be given as a value. Such a misfit comes from couplings of more than two spins, from orbitals that are filled differently in different orders, or from longer couplings than could be fitted.", "They are fitted to E = −Σ J e·e over pairs of unit vectors, so a positive J favours parallel spins. There are 7 couplings, out to 9.0 Å, which take in those of longer bonds. Of the couplings, 5 are too small to tell from none, and taken as none. The fit misses the energies by 0.06 meV per spin, where those energies span 0.82 meV per spin. The spins are Co 3.0 μB, by the orders' net moments.", "The chief couplings in meV, each with the first atom's number of such neighbours and how their spins lie: Co–Co −0.14 (4 at 7.33 Å, opposed), −0.10 (2 at 7.48 Å, opposed).", "All of one atom's couplings add up to: Co +0.77 meV. In such a sum each counts as positive where it favours this order. In the model, parallel spins lie 0.77 meV per spin above this order, with the structure held.", "In the model this order is stable against every small turn, so no spiral, canting or other order lies lower.", "In a classical Monte Carlo (UppASD) it orders at 2.1 K, against 3.0 K in mean field. The Curie–Weiss temperature is −3.0 K for these classical spins.", "Magnons, by UppASD's linear spin-wave theory without anisotropy: their band is 0.51 meV wide, and long waves travel at 0.39 km/s in the fastest direction and 0.12 in the slowest."]}, "run_times": {"this_property": ["r²SCAN+U+rVV10 single point, 14 runs (32 atoms, spin-polarised): from 21 s (12 k-points) to 36 s (18 k-points) on 16 vCPUs (Intel Xeon), summing to 6.8 min.", "r²SCAN+U+rVV10 single point, 2 runs (16 atoms, 24 k-points, spin-polarised): 30 to 48 s each on 4 vCPUs (Intel Xeon).", "UppASD, classical Heisenberg Monte Carlo temperature scan with the model's ground state and spin waves (4 spins and 12 couplings per cell, supercells of some thousands of spins): 15 s on 16 vCPUs (AMD EPYC).", "Together these used 2.0 vCPU-hours."]}}